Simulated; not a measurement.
{"conductor": "RhAl (CsCl type)", "space_group": "Pm-3m (221)", "shape": "a free-standing (110) film", "atoms_in_the_bare_cut's_repeat": "Al5Rh5", "cover_on_the_upper_face": "F", "nominal_thickness_nm_at_r²SCAN's_lattice": 1.05, "series": ["The (110) films of RhAl (CsCl type), with F on the upper face", "Covers on the 1.05 nm (110) film of RhAl (CsCl type)"], "about": "The ballistic conductance counts the channels that are open along the current, with the atoms at rest. It's the most that this perfect periodic structure could pass, with ideal contacts, and isn't a resistivity: a real line conducts far less once it's longer than a mean free path, and roughness can scatter its surface's states most.", "method": "Plane-wave PAW DFT in VASP, in r²SCAN, PBEsol and RPBE, at 450 eV, with the datasets F, Al and Rh_pv, about 13 Å of vacuum and no dipole correction. The structure is r²SCAN's, and in PBEsol and RPBE it's scaled evenly to that method's own bulk volume, without being relaxed again. The self-consistent run, which gives the work function, has a Gaussian smearing of 0.06 eV, and k-points that span 60 Å or more. In its fixed potential we took the bands and their slopes at 1264 k-points in r²SCAN, on a mesh that is 3 times as fine near the Fermi level. Our own script then continued each level linearly across its cell of that mesh, found the chemical potential at 300 K, and averaged the number of open channels over the electrons' energies. The bulk's values are calculated likewise, along the same direction. The nominal thickness is that of a layer that holds the conductor's atoms at the bulk's mean volume for an atom. The adsorption energy is over the bare film and half of a molecule of F2, at 0 K and with no zero-point energy, so a negative one binds. 1 fΩ m² is 10⁻¹⁵ Ω m², and one quantum is 77.5 µS.", "structure_found_by": "It's a flat cut through the crystal. It keeps r²SCAN's bulk lattice along its plane, in the shortest repeat. PBEsol relaxed all its atoms, both as cut and from a shaken start with no symmetry. The shaken one ended no lower, to within 5 meV, so r²SCAN then relaxed the other. Longer repeats and other packings weren't searched, so it needn't be the lowest form, and a real film might reconstruct or break up. One F atom in each repeat was then set on the upper face at 6 places in turn, and the whole film was shaken and relaxed in PBEsol. Those ended up to 0.12 eV apart, and r²SCAN relaxed the lowest, in any symmetry that it nearly had and that cost it no energy. It did the same for the next that was over 0.02 eV higher, and this is the lower of the two. Other coverages, other orders and starts beneath the face weren't tried. The cover has one atom in each repeat of the bare film, or 8.0 per nm². It's perfectly ordered, so it changes the bands but scatters nothing. Its atoms lie 3.0 Å apart, in rows that are 4.2 Å apart and run at 0° to [001] and 90° to [1-10]. r²SCAN's relaxation has 0.1 eV of smearing, and k-points that span 40 Å or more. With those it also tried a start with parallel moments and one with mixed signs. No moment of 0.1 μB stayed that lowers the cell by 3 meV, so the final runs start with no spin.", "tests": "Our sums gave free electrons' exact conductance within 1% in one, two and three dimensions, but they can miscount at a node or a small gap, usually upwards, unless the mesh there is very fine. Several metals' bulk conductances are within about 1% of those that a second code, our DFT code, gave by another method, and CoSi's and CuAl2's within 3%. A finer mesh moved most tested bulks' by at most about 1%. In seven films, of Cu, Ru, Mo, NiAl, MoP, CoSi and NbAs, a cutoff of 600 eV, 5 Å more vacuum, denser k-points or a finer mesh for the bands moved r²SCAN's conductance by at most 1.1%, its excess energy by 0.4% and its work function by 0.03 eV (0.7%). ", "lab_check": "The conductance hasn't been checked against measurements. The work functions missed our check, on 24 clean faces of ten elements, in films of 1.5 nm or more, against Derry, Kern and Worth's recommended values (as arXiv:1902.07811 quotes them). On average r²SCAN's were 0.28 eV (5.9%) off, PBEsol's 0.20 eV (4.2%) and RPBE's 0.41 eV (8.7%), mostly too low, where our mark was 5%. Their changes between faces were 38 to 43% off, against a mark of 35%, though about 89% had the right sign.", "results": {"r²SCAN": {"ballistic_conductance_along": {"[001]": {"in_quanta_of_2e2_over_h_per_nm_of_width": 8.01, "per_area_of_the_cross_section_per_fOhm_m2": 0.59, "the_bulk's_per_fOhm_m2": 0.469, "over_the_bulk's": 1.26, "over_the_bare_film's": 0.889, "quanta_with_the_chemical_potential_shifted_by_eV": {"-0.2": 9.27, "-0.1": 8.35, "+0.1": 6.91, "+0.2": 6.39}, "conductivity_over_the_bulk's_if_all_states_had_one_lifetime": 0.881}, "[1-10]": {"in_quanta_of_2e2_over_h_per_nm_of_width": 5.1, "per_area_of_the_cross_section_per_fOhm_m2": 0.376, "the_bulk's_per_fOhm_m2": 0.412, "over_the_bulk's": 0.913, "over_the_bare_film's": 0.971, "quanta_with_the_chemical_potential_shifted_by_eV": {"-0.2": 5.88, "-0.1": 5.74, "+0.1": 4.66, "+0.2": 4.47}, "conductivity_over_the_bulk's_if_all_states_had_one_lifetime": 0.609}}, "density_of_states_at_the_chemical_potential_per_eV_and_atom_of_the_conductor": 0.326, "the_bulk's_density_of_states": 0.217, "mean_of_the_two_faces'_work_functions_eV": 4.99, "adsorption_energy_eV_per_atom": -3.72}, "PBEsol": {"lengths_scaled_by": 0.9982, "ballistic_conductance_along": {"[001]": {"in_quanta_of_2e2_over_h_per_nm_of_width": 8.01, "per_area_of_the_cross_section_per_fOhm_m2": 0.591, "the_bulk's_per_fOhm_m2": 0.482, "over_the_bulk's": 1.23, "over_the_bare_film's": 0.878, "quanta_with_the_chemical_potential_shifted_by_eV": {"-0.2": 9.55, "-0.1": 8.69, "+0.1": 6.7, "+0.2": 6.43}, "conductivity_over_the_bulk's_if_all_states_had_one_lifetime": 0.841}, "[1-10]": {"in_quanta_of_2e2_over_h_per_nm_of_width": 5.01, "per_area_of_the_cross_section_per_fOhm_m2": 0.369, "the_bulk's_per_fOhm_m2": 0.423, "over_the_bulk's": 0.873, "over_the_bare_film's": 0.952, "quanta_with_the_chemical_potential_shifted_by_eV": {"-0.2": 5.65, "-0.1": 5.56, "+0.1": 4.66, "+0.2": 4.61}, "conductivity_over_the_bulk's_if_all_states_had_one_lifetime": 0.578}}, "density_of_states_at_the_chemical_potential_per_eV_and_atom_of_the_conductor": 0.351, "the_bulk's_density_of_states": 0.233, "mean_of_the_two_faces'_work_functions_eV": 5.03, "adsorption_energy_eV_per_atom": -3.54}, "RPBE": {"lengths_scaled_by": 1.0138, "ballistic_conductance_along": {"[001]": {"in_quanta_of_2e2_over_h_per_nm_of_width": 7.76, "per_area_of_the_cross_section_per_fOhm_m2": 0.563, "the_bulk's_per_fOhm_m2": 0.479, "over_the_bulk's": 1.18, "over_the_bare_film's": 0.861, "quanta_with_the_chemical_potential_shifted_by_eV": {"-0.2": 9.19, "-0.1": 8.35, "+0.1": 6.53, "+0.2": 6.38}, "conductivity_over_the_bulk's_if_all_states_had_one_lifetime": 0.802}, "[1-10]": {"in_quanta_of_2e2_over_h_per_nm_of_width": 4.98, "per_area_of_the_cross_section_per_fOhm_m2": 0.361, "the_bulk's_per_fOhm_m2": 0.42, "over_the_bulk's": 0.861, "over_the_bare_film's": 0.946, "quanta_with_the_chemical_potential_shifted_by_eV": {"-0.2": 5.54, "-0.1": 5.52, "+0.1": 4.6, "+0.2": 4.61}, "conductivity_over_the_bulk's_if_all_states_had_one_lifetime": 0.568}}, "density_of_states_at_the_chemical_potential_per_eV_and_atom_of_the_conductor": 0.378, "the_bulk's_density_of_states": 0.254, "mean_of_the_two_faces'_work_functions_eV": 4.87, "adsorption_energy_eV_per_atom": -3.28}}, "agreement_on_the_conductance_per_area": {"[001]": {"range_across_methods_as_percent_of_their_mean": 5, "it_is": "above the bulk's in every method"}, "[1-10]": {"range_across_methods_as_percent_of_their_mean": 4, "it_is": "below the bulk's in every method"}}, "inside_the_film": {"about": "In r²SCAN. The shares of the conductance along [001] weigh each state by its projections on the atoms' spheres, which favour d orbitals.", "layers": 5, "spacings_of_the_top_layers_in_the_bulk_and_here_A": [[2.105, 2.154], [2.105, 2.083], [2.105, 2.106]], "the_cover": {"atoms_per_nm2": 8.0, "height_over_the_conductor's_highest_atom_A": 1.23, "bonds_within_1.25_times_its_shortest_A": {"Al": [1.97, 1.97], "Rh": [2.44]}, "percent_of_the_conductance": 1.8}, "percent_of_the_conductance_by_layer_from_the_top": [["AlRh", 21.9], ["AlRh", 17.8], ["AlRh", 13.7], ["AlRh", 16.5], ["AlRh", 28.3]]}, "structure_in_r²SCAN": {"repeat_A": [[2.9774, 0.0, 0.0], [0.0, 4.2107, 0.0]], "currents'_directions": {"[001]": [1.0, 0.0, 0.0], "[1-10]": [0.0, 1.0, 0.0]}, "atoms_A": [["Al", 1.495, 2.139, 7.355], ["Rh", 0.006, 0.036, 7.497], ["Al", 1.495, 0.03, 9.488], ["Rh", 0.006, 2.138, 9.557], ["Al", 1.495, 2.126, 11.652], ["Rh", 0.006, 0.024, 11.606], ["Al", 1.495, 0.019, 13.697], ["Rh", 0.006, 2.118, 13.727], ["Al", 1.495, 2.068, 16.084], ["Rh", 0.006, -0.088, 15.649], ["F", 0.006, 1.699, 17.314]]}, "run_times": ["r²SCAN relaxation of a bulk crystal, in VASP, 2 runs (2 atoms): 19 to 41 s each on 16 vCPUs (AMD EPYC, Intel Xeon).", "r²SCAN bands of a bulk crystal, in VASP (2 atoms): 330 s on 16 vCPUs (AMD EPYC).", "PBEsol relaxation of a bulk crystal, in VASP, 2 runs (2 atoms): 8 to 13 s each on 16 vCPUs (AMD EPYC).", "PBEsol bands of a bulk crystal, in VASP (2 atoms): 99 s on 16 vCPUs (AMD EPYC).", "RPBE relaxation of a bulk crystal, in VASP, 2 runs (2 atoms): 7 to 17 s each on 16 vCPUs (Intel Xeon).", "RPBE bands of a bulk crystal, in VASP (2 atoms): 109 s on 16 vCPUs (AMD EPYC).", "PBEsol relaxation of a film, in VASP, 10 runs (10 to 11 atoms): 60 to 930 s each on 16 vCPUs (AMD EPYC, Intel Xeon).", "r²SCAN relaxation of a film, in VASP, 3 runs (10 to 11 atoms): 324 to 677 s each on 16 vCPUs (AMD EPYC, Intel Xeon).", "r²SCAN single point of a film, in VASP, 7 runs (10 to 11 atoms): 171 to 861 s each on 16 vCPUs (AMD EPYC, Intel Xeon).", "r²SCAN bands of a film, in VASP, 2 runs (10 to 11 atoms): 5,104 to 6,435 s each on 16 vCPUs (AMD EPYC, Intel Xeon).", "r²SCAN single point of a bulk crystal, in VASP (2 atoms): 133 s on 16 vCPUs (Intel Xeon).", "PBEsol bands of a film, in VASP, 2 runs (10 to 11 atoms): 2,239 to 2,985 s each on 16 vCPUs (AMD EPYC, Intel Xeon).", "PBEsol single point of a bulk crystal, in VASP (2 atoms): 116 s on 16 vCPUs (Intel Xeon).", "RPBE bands of a film, in VASP, 2 runs (10 to 11 atoms): 2,522 to 3,775 s each on 16 vCPUs (AMD EPYC, Intel Xeon).", "RPBE single point of a bulk crystal, in VASP (2 atoms): 53 s on 16 vCPUs (Intel Xeon).", "PBEsol relaxation of a film, in VASP, which ended unfinished, 2 runs (11 atoms): 1,241 to 2,393 s each on 16 vCPUs (AMD EPYC).", "r²SCAN relaxation of a molecule, in VASP, 2 runs (2 atoms): 22 to 31 s each on 16 vCPUs (AMD EPYC).", "r²SCAN single point of a molecule, in VASP (2 atoms): 42 s on 16 vCPUs (AMD EPYC).", "PBEsol single point of a film, in VASP (10 atoms): 162 s on 16 vCPUs (AMD EPYC).", "PBEsol relaxation of a molecule, in VASP, 2 runs (2 atoms): 6 to 47 s each on 16 vCPUs (AMD EPYC).", "PBEsol single point of a molecule, in VASP (2 atoms): 12 s on 16 vCPUs (AMD EPYC).", "RPBE single point of a film, in VASP (10 atoms): 208 s on 16 vCPUs (Intel Xeon).", "RPBE relaxation of a molecule, in VASP, 2 runs (2 atoms): 8 to 17 s each on 16 vCPUs (AMD EPYC).", "RPBE single point of a molecule, in VASP (2 atoms): 12 s on 16 vCPUs (AMD EPYC)."]}